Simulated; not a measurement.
{"series": "Responses to fields and strains: AlN with 4 X on cation sites and 4 Si on cation sites, in a cell of 48 formula units, as a film at +2% strain", "what_changes": "the element X", "about": "These values are gathered from the members' own records, and the series may have further members that aren't given here. A pair of members is compared in the methods that have both. The methods disagree on it if two put it in opposite orders, each by more than any stated margin, and it's otherwise too close to tell if one is within that margin. Signs are counted likewise. A percentage is null where the mean size is within the margin. Agreement between methods doesn't show that they're right.", "quantities": [{"quantity": "the wurtzite phase's static permittivity along c", "methods_and_checks": ["DFT, for one domain at 0 K, from structures that the learned potential PET-MAD proposed. Each functional has its own relaxations. Against measurements, the static permittivity of stress-free cells in r²SCAN+rVV10 had errors of −35 to +15% (9 values) in AlN and its alloys."], "members": [{"member": "Mg", "r²SCAN+rVV10": 9.71, "r²SCAN": 9.72, "PBEsol": 10.47, "LDA": 10.2}, {"member": "Ca", "r²SCAN+rVV10": 10.3, "r²SCAN": 10.33, "PBEsol": 11.07, "LDA": 10.8}, {"member": "Zn", "r²SCAN+rVV10": 9.94, "r²SCAN": 9.96, "PBEsol": 10.72, "LDA": 10.42}], "agreement": {"margin": 0.05, "all methods": {"on_each_member's_sign": {"agree": 3, "disagree": 0}, "on_each_pair's_order": {"agree": 3, "disagree": 0}}, "r²SCAN against r²SCAN+rVV10": {"on_each_member's_sign": {"agree": 3, "disagree": 0}, "on_each_pair's_order": {"agree": 3, "disagree": 0}, "mean_difference": 0.02, "mean_absolute_difference_as_percent_of_the_mean_size": 0.2, "mean_absolute_difference_in_changes_between_members_as_percent_of_their_mean_size": 3.4}, "PBEsol against r²SCAN+rVV10": {"on_each_member's_sign": {"agree": 3, "disagree": 0}, "on_each_pair's_order": {"agree": 3, "disagree": 0}, "mean_difference": 0.77, "mean_absolute_difference_as_percent_of_the_mean_size": 7.7, "mean_absolute_difference_in_changes_between_members_as_percent_of_their_mean_size": 3.4}, "LDA against r²SCAN+rVV10": {"on_each_member's_sign": {"agree": 3, "disagree": 0}, "on_each_pair's_order": {"agree": 3, "disagree": 0}, "mean_difference": 0.49, "mean_absolute_difference_as_percent_of_the_mean_size": 4.9, "mean_absolute_difference_in_changes_between_members_as_percent_of_their_mean_size": 3.4}}}, {"quantity": "the wurtzite phase's e33, in C/m²", "methods_and_checks": ["DFT, for one domain at 0 K, from structures that the learned potential PET-MAD proposed. Each functional has its own relaxations. Against measurements, the constants e of stress-free cells in r²SCAN+rVV10 had errors of −13 to +24% (14 values) in AlN and its alloys."], "members": [{"member": "Mg", "r²SCAN+rVV10": 1.91, "r²SCAN": 1.84, "PBEsol": 2.01, "LDA": 2.08}, {"member": "Ca", "r²SCAN+rVV10": 1.91, "r²SCAN": 1.86, "PBEsol": 2.01, "LDA": 2.08}, {"member": "Zn", "r²SCAN+rVV10": 1.79, "r²SCAN": 1.73, "PBEsol": 1.9, "LDA": 1.97}], "agreement": {"margin": 0.015, "all methods": {"on_each_member's_sign": {"agree": 3, "disagree": 0}, "on_each_pair's_order": {"agree": 2, "disagree": 0, "too_close_to_tell": 1}}, "r²SCAN against r²SCAN+rVV10": {"on_each_member's_sign": {"agree": 3, "disagree": 0}, "on_each_pair's_order": {"agree": 2, "disagree": 0, "too_close_to_tell": 1}, "mean_difference": -0.06, "mean_absolute_difference_as_percent_of_the_mean_size": 3.2, "mean_absolute_difference_in_changes_between_members_as_percent_of_their_mean_size": 16.7}, "PBEsol against r²SCAN+rVV10": {"on_each_member's_sign": {"agree": 3, "disagree": 0}, "on_each_pair's_order": {"agree": 2, "disagree": 0, "too_close_to_tell": 1}, "mean_difference": 0.103, "mean_absolute_difference_as_percent_of_the_mean_size": 5.5, "mean_absolute_difference_in_changes_between_members_as_percent_of_their_mean_size": 8.3}, "LDA against r²SCAN+rVV10": {"on_each_member's_sign": {"agree": 3, "disagree": 0}, "on_each_pair's_order": {"agree": 2, "disagree": 0, "too_close_to_tell": 1}, "mean_difference": 0.173, "mean_absolute_difference_as_percent_of_the_mean_size": 9.3, "mean_absolute_difference_in_changes_between_members_as_percent_of_their_mean_size": 8.3}}}, {"quantity": "the wurtzite phase's d33 with its plane clamped, in pm/V", "methods_and_checks": ["DFT, for one domain at 0 K, from structures that the learned potential PET-MAD proposed. Each functional has its own relaxations. Against measurements, the constants d of stress-free cells in r²SCAN+rVV10 had errors of −22 to +28% (9 values) in AlN and its alloys."], "members": [{"member": "Mg", "r²SCAN+rVV10": 6.26, "r²SCAN": 6.03, "PBEsol": 7.26, "LDA": 7.22}, {"member": "Ca", "r²SCAN+rVV10": 6.69, "r²SCAN": 6.54, "PBEsol": 7.75, "LDA": 7.69}, {"member": "Zn", "r²SCAN+rVV10": 5.53, "r²SCAN": 5.35, "PBEsol": 6.43, "LDA": 6.36}], "agreement": {"margin": 0.05, "all methods": {"on_each_member's_sign": {"agree": 3, "disagree": 0}, "on_each_pair's_order": {"agree": 3, "disagree": 0}}, "r²SCAN against r²SCAN+rVV10": {"on_each_member's_sign": {"agree": 3, "disagree": 0}, "on_each_pair's_order": {"agree": 3, "disagree": 0}, "mean_difference": -0.187, "mean_absolute_difference_as_percent_of_the_mean_size": 3.0, "mean_absolute_difference_in_changes_between_members_as_percent_of_their_mean_size": 6.9}, "PBEsol against r²SCAN+rVV10": {"on_each_member's_sign": {"agree": 3, "disagree": 0}, "on_each_pair's_order": {"agree": 3, "disagree": 0}, "mean_difference": 0.987, "mean_absolute_difference_as_percent_of_the_mean_size": 16.0, "mean_absolute_difference_in_changes_between_members_as_percent_of_their_mean_size": 13.8}, "LDA against r²SCAN+rVV10": {"on_each_member's_sign": {"agree": 3, "disagree": 0}, "on_each_pair's_order": {"agree": 3, "disagree": 0}, "mean_difference": 0.93, "mean_absolute_difference_as_percent_of_the_mean_size": 15.1, "mean_absolute_difference_in_changes_between_members_as_percent_of_their_mean_size": 14.7}}}, {"quantity": "the wurtzite phase's thickness coupling kt², in %", "methods_and_checks": ["DFT, for one domain at 0 K, from structures that the learned potential PET-MAD proposed. Each functional has its own relaxations. Against measurements, the coupling of stress-free cells in r²SCAN+rVV10 had errors of −4 to +94% (7 values) in AlN and its alloys."], "members": [{"member": "Mg", "r²SCAN+rVV10": 12.2, "r²SCAN": 11.4, "PBEsol": 13.6, "LDA": 14.3}, {"member": "Ca", "r²SCAN+rVV10": 12.3, "r²SCAN": 11.8, "PBEsol": 13.7, "LDA": 14.4}, {"member": "Zn", "r²SCAN+rVV10": 10.1, "r²SCAN": 9.5, "PBEsol": 11.4, "LDA": 12.0}], "agreement": {"margin": 0.15, "all methods": {"on_each_member's_sign": {"agree": 3, "disagree": 0}, "on_each_pair's_order": {"agree": 2, "disagree": 0, "too_close_to_tell": 1}}, "r²SCAN against r²SCAN+rVV10": {"on_each_member's_sign": {"agree": 3, "disagree": 0}, "on_each_pair's_order": {"agree": 2, "disagree": 0, "too_close_to_tell": 1}, "mean_difference": -0.633, "mean_absolute_difference_as_percent_of_the_mean_size": 5.5, "mean_absolute_difference_in_changes_between_members_as_percent_of_their_mean_size": 13.6}, "PBEsol against r²SCAN+rVV10": {"on_each_member's_sign": {"agree": 3, "disagree": 0}, "on_each_pair's_order": {"agree": 2, "disagree": 0, "too_close_to_tell": 1}, "mean_difference": 1.37, "mean_absolute_difference_as_percent_of_the_mean_size": 11.8, "mean_absolute_difference_in_changes_between_members_as_percent_of_their_mean_size": 4.5}, "LDA against r²SCAN+rVV10": {"on_each_member's_sign": {"agree": 3, "disagree": 0}, "on_each_pair's_order": {"agree": 2, "disagree": 0, "too_close_to_tell": 1}, "mean_difference": 2.03, "mean_absolute_difference_as_percent_of_the_mean_size": 17.6, "mean_absolute_difference_in_changes_between_members_as_percent_of_their_mean_size": 9.1}}}, {"quantity": "the wurtzite phase's C33, in GPa", "methods_and_checks": ["DFT, for one domain at 0 K, from structures that the learned potential PET-MAD proposed. Each functional has its own relaxations. Against measurements, the stiffness of stress-free cells in r²SCAN+rVV10 had errors of −16 to +14% (19 values) in AlN and its alloys."], "members": [{"member": "Mg", "r²SCAN+rVV10": 305.0, "r²SCAN": 306.0, "PBEsol": 277.0, "LDA": 289.0}, {"member": "Ca", "r²SCAN+rVV10": 285.0, "r²SCAN": 285.0, "PBEsol": 260.0, "LDA": 271.0}, {"member": "Zn", "r²SCAN+rVV10": 324.0, "r²SCAN": 324.0, "PBEsol": 296.0, "LDA": 310.0}], "agreement": {"margin": 1.5, "all methods": {"on_each_member's_sign": {"agree": 3, "disagree": 0}, "on_each_pair's_order": {"agree": 3, "disagree": 0}}, "r²SCAN against r²SCAN+rVV10": {"on_each_member's_sign": {"agree": 3, "disagree": 0}, "on_each_pair's_order": {"agree": 3, "disagree": 0}, "mean_difference": 0.333, "mean_absolute_difference_as_percent_of_the_mean_size": 0.1, "mean_absolute_difference_in_changes_between_members_as_percent_of_their_mean_size": 2.6}, "PBEsol against r²SCAN+rVV10": {"on_each_member's_sign": {"agree": 3, "disagree": 0}, "on_each_pair's_order": {"agree": 3, "disagree": 0}, "mean_difference": -27.0, "mean_absolute_difference_as_percent_of_the_mean_size": 8.9, "mean_absolute_difference_in_changes_between_members_as_percent_of_their_mean_size": 7.7}, "LDA against r²SCAN+rVV10": {"on_each_member's_sign": {"agree": 3, "disagree": 0}, "on_each_pair's_order": {"agree": 3, "disagree": 0}, "mean_difference": -14.7, "mean_absolute_difference_as_percent_of_the_mean_size": 4.8, "mean_absolute_difference_in_changes_between_members_as_percent_of_their_mean_size": 5.1}}}]}